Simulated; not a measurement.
{"formula": "Ca13Al14", "space_group": "C2/m", "property": "phonon-limited electrical resistivity", "method": {"name": "An attempt at harmonic phonons and their coupling to the electrons by linear response in PBEsol, without spin–orbit coupling, and then at the Boltzmann equation, whose result our own script scales to the converged plasma energy", "program": "dft", "known_error": "In our tests on 16 compounds, which were without spin–orbit coupling, it gave 0.45 to 1.6 times the measured resistivities, and typically 0.75 times. Those runs had passed the checks that this one failed."}, "notes": ["It's in PBEsol since the DFT code's linear response in r²SCAN, as we've set it up, could have outlasted the time that we give a run."], "caution": "Some of these results are doubtful; see the notes after them.", "structure": {"cell": {"a": 15.452, "b": 9.81, "c": 9.684, "beta": 108.31}, "sites": [["Ca", "2a", 0, 0, 0], ["Ca", "4i", 0.1957, 0, 0.5844], ["Ca", "4i", 0.4963, 0, 0.297], ["Ca", "8j", 0.1381, 0.2182, 0.2736], ["Ca", "8j", 0.1462, 0.2026, 0.8664], ["Al", "4g", 0, 0.3549, 0], ["Al", "4h", 0, 0.2254, 0.5], ["Al", "4i", 0.0018, 0, 0.6568], ["Al", "4i", 0.2598, 0, 0.1566], ["Al", "4i", 0.3406, 0, 0.9327], ["Al", "8j", 0.1579, 0.3657, 0.5832]], "relaxed_in": "r²SCAN", "starting_structure": "a calculated one from the Materials Project"}, "values": {"resistivity_300K_microohm_cm": null}, "ground_state": {"method": "r²SCAN", "program": "dft", "energy_above_hull_meV_per_atom": 2, "magnetic_order": "none"}, "notes_on_the_results": {"notes": ["No value is given. It is a semimetal or a poor metal, with a plasma energy of 1.3 eV in PBEsol, whose few carriers depend too much on the functional and the mesh.", "The run's numbers follow all the same. They may be far off.", "The DFT code relaxed the crystal again in PBEsol, where its volume is 2.6% smaller. Linear response gave its harmonic phonons and their coupling to the electrons, on a mesh that stands for a supercell 14 Å wide. The electrons' smearing of 0.4 eV, with which the phonons were calculated, can hide a weak charge-density wave. For the sums over the Fermi surface, the phonons and their coupling were interpolated onto a much denser mesh.", "By the Boltzmann equation, phonons give a perfect crystal 213 μΩ cm at 300 K, as the inverse of its mean conductivity. Its principal values are 167 at 12° to a, 222 along b and 277 at 30° to c.", "Carriers, in PBEsol: a plasma energy of 1.30 eV, 0.60 states per eV per atom at the Fermi level, and a root mean square speed of 0.16 × 10⁶ m/s. The plasma energy is a root mean square over directions. Its principal values are 1.14 at 27° to c, 1.36 along b and 1.37 at 9° to a. The density of states is averaged over much less than 0.1 eV, and a mean over that range differs from it.", "Scattering: λ = 0.32, and λ_tr = 0.32 with each collision counted by how much it turns the current. Half of λ_tr comes from phonons under 18.7 meV. The lifetime, by Drude's formula, is 13.7 fs.", "In μΩ cm, the resistivity is 1207 λ_tr over the square of the plasma energy in eV, times 0.95 for how fully 300 K excites the phonons, and times 0.98 for the rest: the current favours the states that scatter least, and the bands change within kT of the Fermi level. With only the temperature and the phonons' excitation changed, as in Ziman's formula, it rises by 0.370% per K at 300 K, and falls to 30.0 μΩ cm at 77 K, where that formula errs high. Half of the resistivity at 77 K comes from phonons under 15.9 meV.", "The mean free path, weighted by the current, is 2.78 nm. That is so short that a real crystal's resistivity would begin to saturate, below this value. A square wire 8 nm wide along a, the best of three directions at right angles, would have 211 μΩ cm, if its walls scatter every electron diffusely. Wires in other directions may differ: in our two tests on cubic metals, they gave up to 7% more in NiAl, and about twice as much in ReO₃.", "By Drude's formula, the resistivity is scaled from the plasma energy on the Fermi surface's mesh to the converged one. The mean free path isn't scaled, and its change with the mesh isn't given. With an eighth of the points on the mesh for the Fermi surface, the resistivity comes out within 1%, and the wire's differs by under 1%. The full mesh's density of states is within 3% of the converged one. The phonons' own mesh wasn't refined. At q = (0, 0, 0.5), q = (0.5, 0.5, 0) and q = (1, 0, −0.5) in the reciprocal axes of the cell that is given, where a distortion would double the primitive cell, the phonons are merely interpolated, so an instability there could be missed."]}, "run_times": {"this_property": ["PBEsol single point (27 atoms, 18 k-points): 14 s on 4 vCPUs (Intel Xeon).", "PBEsol single point (27 atoms, 144 k-points): 31 s on 16 vCPUs (Intel Xeon).", "PBEsol relaxation (27 atoms, 60 k-points, 5 steps): 18 s on 16 vCPUs (Intel Xeon).", "PBEsol DFPT electron–phonon coupling with its ground state, Boltzmann resistivity and Eliashberg equations (27 atoms, 32 k-points, 4-point q-mesh, 864-point fine k- and q-mesh): 2.2 h on 60 vCPUs (Intel Xeon).", "Together these used 134 vCPU-hours."]}}